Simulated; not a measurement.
{"series": "HfO2 with 2n Al on cation sites, n Si on cation sites and n anion vacancies, in a cell of 32 formula units, stress-free", "what_changes": "the number n", "about": "These values are gathered from the members' own records, and the series may have further members that aren't given here. A pair of members is compared in the methods that have both. The methods disagree on it if two put it in opposite orders, each by more than any stated margin, and it's otherwise too close to tell if one is within that margin. Signs are counted likewise. A percentage is null where the mean size is within the margin. Agreement between methods doesn't show that they're right.", "quantities": [{"quantity": "the monoclinic (P2₁/c) phase's energy over the polar phase's, in meV per formula unit", "methods_and_checks": ["DFT, from structures that the learned potential PET-MAD proposed. Each semilocal functional has its own relaxations, and any other method is a single point on those of r²SCAN+rVV10. The nearest checks against measurements follow, for r²SCAN+rVV10. The tetragonal phase's energy over the monoclinic's at 0 K, against the heats of that change in hot HfO2 and ZrO2: 28% too high on 2 values (mark 30%); the change is 98% off. This missed our marks. Whether the dopants with which one lab found a high remanent polarisation (Y, La, Sr, Ba, Nd, Sm and Er) favour polar over monoclinic HfO2, at 6.25%, more than those with a low one (Al, Ga, In, Mg, Co and Ni): 42 of 42 pairs go the right way. This met our marks. The order within either group wasn't tested. Which way HfO2's phases move with more Y, Sr, Ba, Mg or Ce, against experiment: 5 of 6 go the right way. This met our marks. The wrong one is Mg's."], "members": [{"member": "n = 0 (Hf32O64)", "r²SCAN+rVV10": -44.2, "r²SCAN": -61.7, "PBEsol": -60.8, "LDA": -49.6, "HSE06": -69.3, "RPA@r²SCAN": -45.1}, {"member": "n = 1 (Hf29Al2SiO63)", "r²SCAN+rVV10": -32.9, "r²SCAN": -51.4, "PBEsol": -45.7, "LDA": -31.7, "HSE06": -61.0}, {"member": "n = 2 (Hf26Al4Si2O62)", "r²SCAN": -90.2, "PBEsol": -83.4, "LDA": -76.6, "HSE06": -100.1}]}, {"quantity": "the tetragonal (P4₂/nmc) phase's energy over the polar phase's, in meV per formula unit", "methods_and_checks": ["DFT, from structures that the learned potential PET-MAD proposed. Each semilocal functional has its own relaxations, and any other method is a single point on those of r²SCAN+rVV10. The nearest checks against measurements follow, for r²SCAN+rVV10. The tetragonal phase's energy over the monoclinic's at 0 K, against the heats of that change in hot HfO2 and ZrO2: 28% too high on 2 values (mark 30%); the change is 98% off. This missed our marks. Whether the dopants with which one lab found a high remanent polarisation (Y, La, Sr, Ba, Nd, Sm and Er) favour polar over monoclinic HfO2, at 6.25%, more than those with a low one (Al, Ga, In, Mg, Co and Ni): 42 of 42 pairs go the right way. This met our marks. The order within either group wasn't tested. Which way HfO2's phases move with more Y, Sr, Ba, Mg or Ce, against experiment: 5 of 6 go the right way. This met our marks. The wrong one is Mg's."], "members": [{"member": "n = 0 (Hf32O64)", "r²SCAN+rVV10": 81.3, "r²SCAN": 82.7, "PBEsol": 75.3, "LDA": 68.3, "HSE06": 77.2, "RPA@r²SCAN": 74.4}, {"member": "n = 1 (Hf29Al2SiO63)", "note": "Its own record lists a doubt. The cell that is listed as tetragonal is so only on average. It has distorted with the cell's own period, and only 39% of the Hf and Zr that could have eight bonds keep them. An undistorted tetragonal phase would lie higher.", "r²SCAN+rVV10": -30.1, "r²SCAN": -31.8, "PBEsol": -24.3, "LDA": -25.1, "HSE06": -34.8}, {"member": "n = 2 (Hf26Al4Si2O62)", "note": "Its own record lists a doubt. The cell that is listed as tetragonal is so only on average. It has distorted with the cell's own period, and only 67% of the Hf and Zr that could have eight bonds keep them. An undistorted tetragonal phase would lie higher.", "r²SCAN": -86.7, "PBEsol": -76.3, "LDA": -84.3, "HSE06": -88.0}]}, {"quantity": "the polar phase's gap, in eV", "methods_and_checks": ["DFT, from structures that the learned potential PET-MAD proposed. Each semilocal functional has its own relaxations, and any other method is a single point on those of r²SCAN+rVV10. The gap counts a defect's level. The nearest checks against measurements follow. The HSE06 gap, against a film of Hf0.5Zr0.5O2: 6% too high on 1 value (mark 10%). This met our marks."], "members": [{"member": "n = 0 (Hf32O64)", "r²SCAN+rVV10": 4.98, "r²SCAN": 4.98, "PBEsol": 4.38, "LDA": 4.37, "HSE06": 6.14, "G₀W₀@r²SCAN": 6.47}, {"member": "n = 1 (Hf29Al2SiO63)", "r²SCAN+rVV10": 4.35, "r²SCAN": 4.38, "PBEsol": 3.86, "LDA": 3.85, "HSE06": 5.5}, {"member": "n = 2 (Hf26Al4Si2O62)", "r²SCAN+rVV10": 4.35, "r²SCAN": 4.43, "PBEsol": 3.87, "LDA": 3.84, "HSE06": 5.49}], "agreement": {"margin": 0.03, "all methods": {"on_each_member's_sign": {"agree": 3, "disagree": 0}, "on_each_pair's_order": {"agree": 2, "disagree": 0, "too_close_to_tell": 1}}, "r²SCAN against r²SCAN+rVV10": {"on_each_member's_sign": {"agree": 3, "disagree": 0}, "on_each_pair's_order": {"agree": 2, "disagree": 0, "too_close_to_tell": 1}, "mean_difference": 0.0367, "mean_absolute_difference_as_percent_of_the_mean_size": 0.8, "mean_absolute_difference_in_changes_between_members_as_percent_of_their_mean_size": 12.7}, "PBEsol against r²SCAN+rVV10": {"on_each_member's_sign": {"agree": 3, "disagree": 0}, "on_each_pair's_order": {"agree": 2, "disagree": 0, "too_close_to_tell": 1}, "mean_difference": -0.523, "mean_absolute_difference_as_percent_of_the_mean_size": 11.5, "mean_absolute_difference_in_changes_between_members_as_percent_of_their_mean_size": 19.0}, "LDA against r²SCAN+rVV10": {"on_each_member's_sign": {"agree": 3, "disagree": 0}, "on_each_pair's_order": {"agree": 2, "disagree": 0, "too_close_to_tell": 1}, "mean_difference": -0.54, "mean_absolute_difference_as_percent_of_the_mean_size": 11.8, "mean_absolute_difference_in_changes_between_members_as_percent_of_their_mean_size": 17.5}, "HSE06 against r²SCAN+rVV10": {"on_each_member's_sign": {"agree": 3, "disagree": 0}, "on_each_pair's_order": {"agree": 2, "disagree": 0, "too_close_to_tell": 1}, "mean_difference": 1.15, "mean_absolute_difference_as_percent_of_the_mean_size": 25.2, "mean_absolute_difference_in_changes_between_members_as_percent_of_their_mean_size": 3.2}}}, {"quantity": "the barrier to uniform reversal by the tetragonal structure, in meV per formula unit", "methods_and_checks": ["DFT, from structures that the learned potential PET-MAD proposed. Each semilocal functional has its own relaxations, and any other method is a single point on those of r²SCAN+rVV10. A barrier is its top over the starting state, so it leaves out the larger climb from any lower structure on the way. Barriers have no measured values. The nearest checks against measurements follow, for r²SCAN+rVV10. The steepest slope of a uniform reversal's energy against its polarisation, on the route where it's least, against the coercive fields along c of (111) HfO2 films with Ce, Y or Zr: 7.7 times as large on 5 values (mark 50%). This missed our marks. Films switch by nuclei and moving walls."], "members": [{"member": "n = 0 (Hf32O64)", "r²SCAN+rVV10": 85.6, "r²SCAN": 84.6, "PBEsol": 79.8, "LDA": 78.9, "HSE06": 80.2, "RPA@r²SCAN": 83.9}, {"member": "n = 1 (Hf29Al2SiO63)", "r²SCAN+rVV10": 67.0, "r²SCAN": 63.5, "PBEsol": 66.5, "LDA": 69.3, "HSE06": 62.0}, {"member": "n = 2 (Hf26Al4Si2O62)", "note": "No value, as the reversed state relaxed to a structure nearer to the tetragonal phase."}], "agreement": {"margin": 2.0, "all methods": {"on_each_member's_sign": {"agree": 2, "disagree": 0}, "on_each_pair's_order": {"agree": 1, "disagree": 0}}, "r²SCAN against r²SCAN+rVV10": {"on_each_member's_sign": {"agree": 2, "disagree": 0}, "on_each_pair's_order": {"agree": 1, "disagree": 0}, "mean_difference": -2.25, "mean_absolute_difference_as_percent_of_the_mean_size": 2.9, "mean_absolute_difference_in_changes_between_members_as_percent_of_their_mean_size": 13.4}, "PBEsol against r²SCAN+rVV10": {"on_each_member's_sign": {"agree": 2, "disagree": 0}, "on_each_pair's_order": {"agree": 1, "disagree": 0}, "mean_difference": -3.15, "mean_absolute_difference_as_percent_of_the_mean_size": 4.1, "mean_absolute_difference_in_changes_between_members_as_percent_of_their_mean_size": 28.5}, "LDA against r²SCAN+rVV10": {"on_each_member's_sign": {"agree": 2, "disagree": 0}, "on_each_pair's_order": {"agree": 1, "disagree": 0}, "mean_difference": -2.2, "mean_absolute_difference_as_percent_of_the_mean_size": 5.9, "mean_absolute_difference_in_changes_between_members_as_percent_of_their_mean_size": 48.4}, "HSE06 against r²SCAN+rVV10": {"on_each_member's_sign": {"agree": 2, "disagree": 0}, "on_each_pair's_order": {"agree": 1, "disagree": 0}, "mean_difference": -5.2, "mean_absolute_difference_as_percent_of_the_mean_size": 6.8, "mean_absolute_difference_in_changes_between_members_as_percent_of_their_mean_size": 2.2}}}, {"quantity": "the barrier to uniform reversal across the cation planes, in meV per formula unit", "methods_and_checks": ["DFT, from structures that the learned potential PET-MAD proposed. Each semilocal functional has its own relaxations, and any other method is a single point on those of r²SCAN+rVV10. A barrier is its top over the starting state, so it leaves out the larger climb from any lower structure on the way. Barriers have no measured values. The nearest checks against measurements follow, for r²SCAN+rVV10. The steepest slope of a uniform reversal's energy against its polarisation, on the route where it's least, against the coercive fields along c of (111) HfO2 films with Ce, Y or Zr: 7.7 times as large on 5 values (mark 50%). This missed our marks. Films switch by nuclei and moving walls."], "members": [{"member": "n = 0 (Hf32O64)", "r²SCAN+rVV10": 167.7, "r²SCAN": 182.0, "PBEsol": 170.5, "LDA": 166.2, "HSE06": 200.1, "RPA@r²SCAN": 180.2}, {"member": "n = 1 (Hf29Al2SiO63)", "r²SCAN+rVV10": 192.1, "r²SCAN": 202.2, "PBEsol": 185.5, "LDA": 178.2, "HSE06": 216.9}, {"member": "n = 2 (Hf26Al4Si2O62)", "note": "No value, as the reversed state relaxed to a structure nearer to the tetragonal phase."}], "agreement": {"margin": 2.0, "all methods": {"on_each_member's_sign": {"agree": 2, "disagree": 0}, "on_each_pair's_order": {"agree": 1, "disagree": 0}}, "r²SCAN against r²SCAN+rVV10": {"on_each_member's_sign": {"agree": 2, "disagree": 0}, "on_each_pair's_order": {"agree": 1, "disagree": 0}, "mean_difference": 12.2, "mean_absolute_difference_as_percent_of_the_mean_size": 6.8, "mean_absolute_difference_in_changes_between_members_as_percent_of_their_mean_size": 17.2}, "PBEsol against r²SCAN+rVV10": {"on_each_member's_sign": {"agree": 2, "disagree": 0}, "on_each_pair's_order": {"agree": 1, "disagree": 0}, "mean_difference": -1.9, "mean_absolute_difference_as_percent_of_the_mean_size": 2.6, "mean_absolute_difference_in_changes_between_members_as_percent_of_their_mean_size": 38.5}, "LDA against r²SCAN+rVV10": {"on_each_member's_sign": {"agree": 2, "disagree": 0}, "on_each_pair's_order": {"agree": 1, "disagree": 0}, "mean_difference": -7.7, "mean_absolute_difference_as_percent_of_the_mean_size": 4.3, "mean_absolute_difference_in_changes_between_members_as_percent_of_their_mean_size": 50.8}, "HSE06 against r²SCAN+rVV10": {"on_each_member's_sign": {"agree": 2, "disagree": 0}, "on_each_pair's_order": {"agree": 1, "disagree": 0}, "mean_difference": 28.6, "mean_absolute_difference_as_percent_of_the_mean_size": 15.9, "mean_absolute_difference_in_changes_between_members_as_percent_of_their_mean_size": 31.1}}}, {"quantity": "the barrier on the lowest free path found, in meV per formula unit", "methods_and_checks": ["DFT, from structures that the learned potential PET-MAD proposed. Each semilocal functional has its own relaxations, and any other method is a single point on those of r²SCAN+rVV10. A barrier is its top over the starting state, so it leaves out the larger climb from any lower structure on the way. On a free path the rows of atoms needn't reverse in step, so its barrier depends on the cell's size. The main method is r²SCAN+rVV10. The other methods have only the saddle that is highest in the main one. Barriers have no measured values. The nearest checks against measurements follow, for r²SCAN+rVV10. The steepest slope of a uniform reversal's energy against its polarisation, on the route where it's least, against the coercive fields along c of (111) HfO2 films with Ce, Y or Zr: 7.7 times as large on 5 values (mark 50%). This missed our marks. Films switch by nuclei and moving walls."], "members": [{"member": "n = 0 (Hf32O64)", "r²SCAN+rVV10": 60.9, "r²SCAN": 65.4, "PBEsol": 60.0, "LDA": 59.7}, {"member": "n = 1 (Hf29Al2SiO63)", "note": "No value, for a reason that its own record gives."}, {"member": "n = 2 (Hf26Al4Si2O62)", "note": "Not every route had a reversed state to search towards. The free path began as the route with the layers changing roles. Its own record lists a doubt. On the route with the layers changing roles, in r²SCAN+rVV10, r²SCAN, PBEsol and LDA, an atom ends on another site than its own, as when it fills a vacancy. That hop is part of the route's energies and of the charge that it moves. r²SCAN+rVV10 found no saddle near the free path's top, which was only relaxed across PET-MAD's path, and wasn't relaxed in other functionals. The free path's top lies at 1.14 eV a cell in PET-MAD and 1.21 in r²SCAN+rVV10, where an atom has moved 0.65 Å from the path. So the search is a poor guide here, and it wasn't tested that this saddle still joins the two states.", "HSE06": 30.2}]}, {"quantity": "the polarisation that reverses by the tetragonal structure, in μC/cm²", "methods_and_checks": ["DFT, from structures that the learned potential PET-MAD proposed. Each semilocal functional has its own relaxations, and any other method is a single point on those of r²SCAN+rVV10. The nearest checks against measurements follow, for r²SCAN+rVV10. The polarisation by the tetragonal route, against spontaneous ones inferred from Y-doped HfO2 films: 12% off on 3 values (mark 20%). This met our marks. That polarisation, against √3 times the remanent one of (111) HfO2 films with Ce, Y or Zr: 2.1 times as large on 5 values (mark 20%); the changes are 46% off; 2 of 2 go the right way. This missed our marks. A remanent value counts only the part of a film that is polar and switches."], "members": [{"member": "n = 0 (Hf32O64)", "r²SCAN+rVV10": 53.9, "r²SCAN": 52.2, "PBEsol": 54.4, "LDA": 56.9}, {"member": "n = 1 (Hf29Al2SiO63)", "r²SCAN+rVV10": 38.2, "r²SCAN": 35.4, "PBEsol": 39.3, "LDA": 42.4}, {"member": "n = 2 (Hf26Al4Si2O62)", "note": "No value, as the reversed state relaxed to a structure nearer to the tetragonal phase."}], "agreement": {"margin": 0.3, "all methods": {"on_each_member's_sign": {"agree": 2, "disagree": 0}, "on_each_pair's_order": {"agree": 1, "disagree": 0}}, "r²SCAN against r²SCAN+rVV10": {"on_each_member's_sign": {"agree": 2, "disagree": 0}, "on_each_pair's_order": {"agree": 1, "disagree": 0}, "mean_difference": -2.25, "mean_absolute_difference_as_percent_of_the_mean_size": 4.9, "mean_absolute_difference_in_changes_between_members_as_percent_of_their_mean_size": 7.0}, "PBEsol against r²SCAN+rVV10": {"on_each_member's_sign": {"agree": 2, "disagree": 0}, "on_each_pair's_order": {"agree": 1, "disagree": 0}, "mean_difference": 0.8, "mean_absolute_difference_as_percent_of_the_mean_size": 1.7, "mean_absolute_difference_in_changes_between_members_as_percent_of_their_mean_size": 3.8}, "LDA against r²SCAN+rVV10": {"on_each_member's_sign": {"agree": 2, "disagree": 0}, "on_each_pair's_order": {"agree": 1, "disagree": 0}, "mean_difference": 3.6, "mean_absolute_difference_as_percent_of_the_mean_size": 7.8, "mean_absolute_difference_in_changes_between_members_as_percent_of_their_mean_size": 7.6}}}, {"quantity": "the polarisation that reverses across the cation planes, in μC/cm²", "methods_and_checks": ["DFT, from structures that the learned potential PET-MAD proposed. Each semilocal functional has its own relaxations, and any other method is a single point on those of r²SCAN+rVV10. The nearest checks against measurements follow, for r²SCAN+rVV10. The polarisation by the tetragonal route, against spontaneous ones inferred from Y-doped HfO2 films: 12% off on 3 values (mark 20%). This met our marks. That polarisation, against √3 times the remanent one of (111) HfO2 films with Ce, Y or Zr: 2.1 times as large on 5 values (mark 20%); the changes are 46% off; 2 of 2 go the right way. This missed our marks. A remanent value counts only the part of a film that is polar and switches."], "members": [{"member": "n = 0 (Hf32O64)", "r²SCAN+rVV10": 68.2, "r²SCAN": 69.3, "PBEsol": 67.7, "LDA": 67.4}, {"member": "n = 1 (Hf29Al2SiO63)", "r²SCAN+rVV10": 80.9, "r²SCAN": 83.0, "PBEsol": 79.7, "LDA": 78.8}, {"member": "n = 2 (Hf26Al4Si2O62)", "note": "No value, as the reversed state relaxed to a structure nearer to the tetragonal phase."}], "agreement": {"margin": 0.3, "all methods": {"on_each_member's_sign": {"agree": 2, "disagree": 0}, "on_each_pair's_order": {"agree": 1, "disagree": 0}}, "r²SCAN against r²SCAN+rVV10": {"on_each_member's_sign": {"agree": 2, "disagree": 0}, "on_each_pair's_order": {"agree": 1, "disagree": 0}, "mean_difference": 1.6, "mean_absolute_difference_as_percent_of_the_mean_size": 2.1, "mean_absolute_difference_in_changes_between_members_as_percent_of_their_mean_size": 7.9}, "PBEsol against r²SCAN+rVV10": {"on_each_member's_sign": {"agree": 2, "disagree": 0}, "on_each_pair's_order": {"agree": 1, "disagree": 0}, "mean_difference": -0.85, "mean_absolute_difference_as_percent_of_the_mean_size": 1.1, "mean_absolute_difference_in_changes_between_members_as_percent_of_their_mean_size": 5.5}, "LDA against r²SCAN+rVV10": {"on_each_member's_sign": {"agree": 2, "disagree": 0}, "on_each_pair's_order": {"agree": 1, "disagree": 0}, "mean_difference": -1.45, "mean_absolute_difference_as_percent_of_the_mean_size": 1.9, "mean_absolute_difference_in_changes_between_members_as_percent_of_their_mean_size": 10.2}}}]}